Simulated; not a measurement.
{"formula": "Cs2NaGaF6", "space_group": "R-3m", "property": "phonon spectrum", "method": {"name": "harmonic phonons by finite displacements in r²SCAN", "program": "The DFT code for the forces and phonopy 4.13 for the interpolation, with our own scripts for the force constants and sums", "known_error": "In our tests of r²SCAN on insulators without moments, the highest optical frequency at Γ, without any longitudinal shift, was typically 1.3% from the measured one (91 crystals) and the entropy at 298 K 1.2% (62), with nine in ten within about 6 and 4%, but one soft polar mode was 30% too low."}, "notes": ["The force constants are from frozen waves at 4 distinct wavevectors, on a superlattice that is at least 12 Å across.", "The LO–TO splitting is from Born charges and ε∞ found by perturbation theory with r²SCAN.", "The sums over the modes are given whether or not the crystal survives to each temperature, and leave out anharmonicity and thermal expansion.", "An instability between the calculated wavevectors could be missed, as could a weak one to a uniform strain.", "The Debye temperature is that of a Debye spectrum with the same mean frequency, and can lie far from the usual one, which rests on the sound waves.", "The dispersion's lines are in the reciprocal axes of the conventional cell, and run from Γ up to the wave that doubles the primitive cell. A point with * is interpolated, which is least sure for the lowest branches, and can make a real mode imaginary. At ζ = 0 the longitudinal modes have their shift for that direction.", "Wavevectors q are in the reciprocal axes of the conventional cell.", "The remaining notes are on the crystal's structure and ground state.", "The gap of a halide in r²SCAN is typically 25 to 35% too narrow, by our tests."], "values": {"has_imaginary_modes": false, "highest_frequency_cm-1": 521, "optical_frequencies_at_gamma_cm-1": [55, 55, 56, 56, 60, 65, 76, 78, 78, 85, 95, 95, 95, 95, 104, 108, 108, 114, 126, 133, 133, 174, 176, 176, 190, 196, 196, 201, 201, 222, 222, 223, 235, 262, 262, 265, 272, 272, 276, 276, 284, 284, 287, 314, 327, 357, 357, 366, 366, 452, 452, 461, 461, 468, 506, 511, 521], "frequencies_at_zone_boundary_cm-1": {"q = (0, 0, 3/2)": [32, 32, 32, 32, 55, 57, 64, 65, 65, 67, 77, 77, 94, 94, 94, 94, 105, 105, 108, 108, 113, 115, 135, 135, 175, 176, 176, 189, 190, 190, 205, 205, 221, 221, 234, 249, 262, 262, 272, 272, 275, 280, 280, 280, 280, 300, 319, 342, 358, 358, 365, 365, 454, 454, 460, 460, 500, 512, 513, 521], "q = (0, 1/2, 1)": [51, 51, 52, 56, 59, 62, 63, 68, 68, 71, 77, 83, 89, 90, 95, 98, 106, 109, 113, 114, 121, 127, 135, 138, 170, 174, 182, 189, 193, 200, 201, 201, 222, 222, 223, 235, 253, 257, 271, 276, 277, 278, 288, 293, 302, 307, 318, 326, 356, 365, 377, 391, 452, 452, 460, 469, 477, 498, 510, 520], "q = (1/2, 0, 1/2)": [51, 52, 53, 59, 60, 60, 61, 69, 71, 71, 79, 86, 88, 90, 94, 96, 107, 109, 111, 116, 119, 121, 133, 136, 173, 180, 181, 189, 190, 196, 197, 206, 220, 223, 223, 240, 253, 257, 272, 275, 278, 282, 285, 295, 299, 310, 316, 319, 357, 364, 379, 391, 453, 456, 460, 475, 482, 487, 510, 521]}, "dispersion_cm-1": {"(ζ, 0, 0)": {"ζ = 0": [0, 0, 0, 55, 55, 56, 56, 60, 65, 76, 78, 78, 85, 95, 95, 95, 100, 104, 108, 114, 126, 126, 133, 133, 174, 176, 177, 190, 196, 201, 201, 205, 222, 222, 223, 235, 262, 262, 265, 272, 272, 275, 284, 284, 287, 314, 318, 327, 357, 357, 366, 366, 452, 460, 461, 468, 502, 506, 511, 521], "ζ = 3/4*": [39, 39, 47, 52, 58, 60, 63, 66, 69, 74, 75, 77, 89, 91, 94, 100, 101, 108, 110, 111, 118, 119, 135, 137, 174, 177, 178, 188, 192, 195, 205, 205, 221, 223, 225, 241, 256, 259, 270, 272, 274, 280, 283, 285, 298, 305, 321, 327, 358, 365, 371, 378, 453, 460, 460, 468, 488, 499, 511, 521], "ζ = 3/2": [51, 51, 52, 56, 59, 62, 63, 68, 68, 71, 77, 83, 89, 90, 95, 98, 106, 109, 113, 114, 121, 127, 135, 138, 170, 174, 182, 189, 193, 200, 201, 201, 222, 222, 223, 235, 253, 257, 271, 276, 277, 278, 288, 293, 302, 307, 318, 326, 356, 365, 377, 391, 452, 452, 460, 469, 477, 498, 510, 520]}, "(ζ, ζ, 0)": {"ζ = 0": [0, 0, 0, 55, 55, 56, 56, 60, 65, 76, 78, 78, 85, 95, 95, 95, 100, 104, 108, 114, 126, 126, 133, 133, 174, 176, 177, 190, 196, 201, 201, 205, 222, 222, 223, 235, 262, 262, 265, 272, 272, 275, 284, 284, 287, 314, 318, 327, 357, 357, 366, 366, 452, 460, 461, 468, 502, 506, 511, 521], "ζ = 1/3*": [52, 53, 57, 60, 62, 64, 65, 65, 66, 71, 74, 85, 88, 94, 101, 104, 107, 110, 111, 114, 116, 122, 135, 136, 174, 174, 183, 187, 188, 199, 200, 207, 221, 222, 223, 237, 253, 262, 262, 274, 275, 278, 296, 304, 306, 308, 313, 313, 368, 368, 378, 378, 452, 464, 464, 471, 477, 484, 510, 520], "ζ = 1/2": [51, 51, 52, 56, 59, 62, 63, 68, 68, 71, 77, 83, 89, 90, 95, 98, 106, 109, 113, 114, 121, 127, 135, 138, 170, 174, 182, 189, 193, 200, 201, 201, 222, 222, 223, 235, 253, 257, 271, 276, 277, 278, 288, 293, 302, 307, 318, 326, 356, 365, 377, 391, 452, 452, 460, 469, 477, 498, 510, 520]}, "(0, 0, ζ)": {"ζ = 0": [0, 0, 0, 55, 55, 56, 56, 60, 67, 76, 78, 78, 95, 95, 95, 95, 103, 104, 108, 108, 114, 127, 133, 133, 174, 176, 176, 190, 196, 196, 201, 201, 222, 222, 223, 262, 262, 264, 265, 272, 272, 275, 275, 284, 284, 305, 314, 343, 357, 357, 366, 366, 452, 452, 461, 461, 501, 511, 513, 521], "ζ = 3/4*": [17, 17, 32, 45, 45, 61, 62, 62, 66, 73, 78, 78, 94, 94, 95, 95, 104, 105, 108, 108, 114, 122, 134, 134, 175, 176, 176, 190, 192, 192, 204, 204, 221, 221, 228, 256, 262, 262, 272, 272, 272, 277, 277, 283, 283, 302, 317, 343, 357, 357, 365, 365, 453, 453, 460, 460, 501, 512, 513, 521], "ζ = 3/2": [32, 32, 32, 32, 55, 57, 64, 65, 65, 67, 77, 77, 94, 94, 94, 94, 105, 105, 108, 108, 113, 115, 135, 135, 175, 176, 176, 189, 190, 190, 205, 205, 221, 221, 234, 249, 262, 262, 272, 272, 275, 280, 280, 280, 280, 300, 319, 342, 358, 358, 365, 365, 454, 454, 460, 460, 500, 512, 513, 521]}}, "density_of_states": {"bin_width_cm-1": 40, "percent_of_modes": [1, 18, 16, 5, 11, 9, 10, 9, 3, 5, 0, 7, 4, 2]}, "mean_frequency_cm-1": 221, "mean_frequency_by_element_cm-1": {"Cs": 69, "Na": 207, "Ga": 255, "F": 268}, "debye_temperature_of_the_mean_frequency_K": 424, "widest_gap_cm-1": 61, "branch_groups": [{"branches": 24, "range_cm-1": [0, 140], "kinetic_energy_percent": {"Cs": 50, "F": 38, "Ga": 10}}, {"branches": 8, "range_cm-1": [170, 210], "kinetic_energy_percent": {"F": 59, "Na": 39}}, {"branches": 16, "range_cm-1": [220, 343], "kinetic_energy_percent": {"F": 74, "Na": 14, "Ga": 12}}, {"branches": 4, "range_cm-1": [356, 391], "kinetic_energy_percent": {"F": 98}}, {"branches": 7, "range_cm-1": [452, 513], "kinetic_energy_percent": {"F": 78, "Ga": 22}}, {"branches": 1, "range_cm-1": [520, 521], "kinetic_energy_percent": {"F": 99}}], "zero_point_energy_meV_per_atom": 41.1, "vibrational_free_energy_meV_per_atom": {"50 K": 40, "100 K": 37, "200 K": 19, "298 K": -8, "600 K": -132, "1000 K": -355}, "vibrational_entropy_J_per_K_mol_atoms": {"50 K": 4.0, "100 K": 10.8, "200 K": 22.3, "298 K": 30.7, "600 K": 47.0, "1000 K": 59.5}, "isochoric_heat_capacity_J_per_K_mol_atoms": {"50 K": 6.8, "100 K": 13.1, "200 K": 19.7, "298 K": 22.1, "600 K": 24.2, "1000 K": 24.7}, "isochoric_specific_heat_at_298_K_J_per_g_K": 0.469, "mean_on_site_force_constant_N_per_m": {"Cs": 42, "Na": 62, "Ga": 363, "F": 100}, "rms_displacement_along_one_axis_at_298_K_Å": {"Cs": 0.124, "Na": 0.114, "Ga": 0.093, "F": 0.128}, "rms_displacement_along_one_axis_at_0_K_Å": {"Cs": 0.045, "Na": 0.063, "Ga": 0.04, "F": 0.068}, "rms_displacement_by_axis_at_298_K_Å": {"Cs": {"c": 0.131, "perpendicular to c": 0.12}, "Na": {"c": 0.108, "perpendicular to c": 0.117}, "Ga": {"c": 0.091, "perpendicular to c": 0.094}, "F": {"c": 0.128, "perpendicular to c": 0.128}}}, "structure": {"cell": {"a": 6.227, "c": 30.17}, "sites": [["Cs", "6c", 0, 0, 0.1278], ["Cs", "6c", 0, 0, 0.2818], ["Na", "6c", 0, 0, 0.403], ["Ga", "3a", 0, 0, 0], ["Ga", "3b", 0, 0, 0.5], ["F", "18h", 0.1411, 0.8589, 0.4621], ["F", "18h", 0.1458, 0.8542, 0.036]], "relaxed_in": "r²SCAN", "starting_structure": "a calculated one from the Materials Project"}, "ground_state": {"method": "r²SCAN", "program": "dft", "energy_above_hull_meV_per_atom": 0, "magnetic_order": "none"}, "notes_on_the_results": {"notes": ["The optical frequencies at Γ are without the shift of the longitudinal modes, which takes none above the highest.", "The zone's boundary is listed only where a wave doubles the cell. The softest mode there has 65% of its kinetic energy on Cs, 21% on F and 12% on Ga, and moves the atoms mostly perpendicular to c."]}, "run_times": {"this_property": ["r²SCAN single point, 19 runs (20 atoms, 32 k-points): 10 to 22 s each on 4 vCPUs (AMD EPYC), summing to 6.1 min.", "r²SCAN single point, 46 runs (40 atoms, 16 k-points): 12 to 20 s each on 16 vCPUs, summing to 11 min.", "r²SCAN DFPT permittivity and Born charges with their ground state (20 atoms, 32 k-points, further k-points of its own for the field's response): 30 s on 4 vCPUs (Intel Xeon 6975P-C).", "phonopy, phonon spectrum and thermal properties from given force constants (20 atoms): 6 s on 4 vCPUs (AMD EPYC).", "phonopy, phonon density of states from given force constants (20 atoms): 4 s on 4 vCPUs (AMD EPYC).", "phonopy, phonon dispersion from given force constants (20 atoms): 2 s on 4 vCPUs (AMD EPYC).", "Together these used 3.5 vCPU-hours."]}}